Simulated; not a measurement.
{"formula": "GaAlN2", "space_group": "P-4m2", "property": "vacancy", "of": {"defect": "Al vacancy", "charge": 0}, "method": {"name": "r²SCAN supercell, relaxed in a fixed cell", "program": "dft", "known_error": "In 25 pure metals the vacancy's energy was 0.3 eV from the measured one on average and up to 1.1 eV off, and five vacancies other than O's in compounds with a gap were 0.2 to 1.1 eV too low; no alloy or metallic compound was checked, and of magnetic compounds only two oxides, whose O vacancies were 0.3 and 0.9 eV too high."}, "notes": ["It is in a supercell of 88 atoms that repeats every 10.4 Å.", "In the compound the chemical potential of Al is at most its element's, and wherever it is lower, the vacancy costs less by as much.", "Only the neutral defect was calculated, though in a crystal with a gap a charged one may cost less.", "The remaining notes are on the crystal's structure and ground state.", "The gap in r²SCAN is typically 20 to 30% too narrow, by our tests."], "caution": "Some of these results are doubtful; see the notes after them.", "structure": {"cell": {"a": 3.139, "c": 4.423}, "sites": [["Ga", "1a", 0, 0, 0], ["Al", "1c", 0.5, 0.5, 0.5], ["N", "2g", 0, 0.5, 0.2609]], "relaxed_in": "r²SCAN", "starting_structure": "a calculated one from the Open Quantum Materials Database"}, "values": {"formation_energy_with_its_atom_put_in_its_element_eV": 9.39, "the_same_with_no_atom_moved_eV": 10.15, "element_as": "fcc Al (space group Fm-3m)", "change_of_net_moment_muB": 3.0}, "ground_state": {"method": "r²SCAN", "program": "dft", "energy_above_hull_meV_per_atom": 16, "magnetic_order": "none"}, "notes_on_the_results": {"notes": ["Relaxing moves the nearest atoms: 4 N by 0.23 Å outwards.", "The crystal's gap in r²SCAN is 3.37 eV, and the vacancy leaves 1.0 electrons in it, about 0.4 eV above the valence band, and 3.0 empty states in it, about 1.4 eV above the valence band.", "Many real oxides, nitrides and halides trap a hole on one or two anions beside a cation's vacancy, and a functional without exact exchange tends to spread it. So such a vacancy's empty levels may lie much deeper in the gap, and nothing here shows that it is a shallow acceptor.", "A learned potential (PET-OMat) gave DFT its first guess, and found no other low minimum by pushing the atoms around this vacancy. Two further starting structures for DFT had a new bond between two of the vacancy's anions. Those gave no clearly lower form. Also relaxed: the same site from a starting structure with bonded anions, 2.46 eV higher (its largest move is N's 0.93 Å, its shortest new contact is N–N at 1.38 Å and its highest filled level lies about 1.3 eV above the valence band); the same site from a starting structure with bonded anions, 2.80 eV higher (its largest move is N's 0.97 Å, its shortest new contact is N–N at 1.37 Å and its highest filled level lies about 1.3 eV above the valence band).", "The remaining notes are on the crystal's structure and ground state.", "Another structure of this formula, one from the Materials Project in space group P3m1, lies 8 meV per atom below the crystal."]}, "run_times": {"this_property": ["The learned potential PET-OMat, relaxations of a supercell with a vacancy (87 atoms, 1 defect position): 54 s on 16 vCPUs (AMD EPYC).", "r²SCAN relaxation in a fixed cell, 7 runs (8 k-points): from 30 s (88 atoms, 4 steps) to 72 s (87 atoms, 9 steps) on 16 vCPUs (AMD EPYC), summing to 6.4 min.", "r²SCAN single point, 9 runs (87 atoms, spin-polarised): from 36 s (8 k-points) to 1.9 min (3×3×3 k-mesh) on 16 vCPUs (AMD EPYC), summing to 7.9 min.", "r²SCAN single point, 2 runs (4 atoms): 9 s (176 k-points) and 14 s (594 k-points) on 4 vCPUs (AMD EPYC).", "Together these used 4.1 vCPU-hours.", "Its runs, timed or not, include those on the perfect crystal, but not any shared ones behind its element's energy."]}}